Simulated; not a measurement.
{"formula": "Al2Te2O7", "space_group": "C2/c", "property": "refractive index and optical absorption", "method": {"name": "r²SCAN by independent particles, moved to HSE06's gap, without excitons, local fields, phonons or spin–orbit coupling", "program": "dft", "known_error": "In our tests on 54 crystals with direct gaps over 1.2 eV, it missed the refractive index measured below the gap by 3% on average, while Abbe numbers were about a quarter too high, and absorption near the edge was often only half the measured."}, "notes": ["Local fields, which are strong in a molecule or a molecular ion, would lower the index most along its bonds, and can halve the birefringence. If p, d or f levels of Te form a band edge, spin–orbit coupling mixes them, which can brighten a weak or forbidden transition, though not one that parity forbids, and can shrink the spread between polarisations.", "Coordinates of k are in the reciprocal axes of the conventional cell.", "The remaining notes are on the crystal's structure and ground state.", "The gap in r²SCAN is typically 20 to 30% too narrow, by our tests."], "values": {"refractive_index_at_long_wavelengths": 1.87, "electronic_permittivity": 3.5, "refractive_index_at_589_nm": 1.91, "refractive_index_at_589_nm_by_polarisation": {"at 39° from c": 1.78, "along b": 1.9, "at 33° from a": 2.05}, "birefringence_at_long_wavelengths": 0.246, "birefringence_at_589_nm": 0.275, "abbe_number": 29, "onset_of_direct_absorption_at_1_per_μm_eV": 4.38, "onset_above_band_gap_eV": 0.15, "onset_of_direct_absorption_at_10_per_μm_eV": 5.02, "direct_absorption_at_589_nm_per_μm": 0, "efficiency_of_an_ideal_solar_cell_0.5_μm_thick_by_direct_absorption_percent": 0.0}, "structure": {"cell": {"a": 7.378, "b": 7.46, "c": 11.446, "beta": 96.55}, "sites": [["Al", "8f", 0.0634, 0.1721, 0.488], ["Te", "8f", 0.2194, 0.4824, 0.1914], ["O", "4e", 0, 0.5909, 0.25], ["O", "8f", 0.0673, 0.048, 0.915], ["O", "8f", 0.0819, 0.3181, 0.0986], ["O", "8f", 0.2166, 0.3052, 0.5928]], "relaxed_in": "r²SCAN", "starting_structure": "a calculated one from the Alexandria database"}, "ground_state": {"method": "r²SCAN", "program": "dft", "energy_above_hull_meV_per_atom": 93, "magnetic_order": "none"}, "notes_on_the_results": {"notes": ["Every transition is moved up by 0.80 eV, which makes the least direct gap 4.24 eV, as in HSE06. That is also its band gap, to within 0.02 eV.", "The transition across r²SCAN's least direct gap, at the zone-boundary point k = (0, 1, 0), is forbidden or nearly so: its Kane energy 2|p|²/m is under 0.01 eV. The first transition at that point whose mean Kane energy is 1 eV or more lies 0.82 eV higher.", "Some polarisation reaches 1 per μm at 4.35 eV, and at 4.69 eV all of them do, a spread of 0.35 eV. The first polarisation lies at 19° from a and the last at 27° from c, 89° apart.", "Up to 11 eV, the mean ε₂, smoothed by 0.1 eV, has peaks of 4.5 at 7.0 eV and 4.1 at 8.0 eV.", "The onsets share the error of HSE06's gap. In our tests on crystals other than halides to which it gave 4 to 6 eV, HSE06 missed 14 measured band gaps by 0.4 eV on average, nearly always too narrow, and 28 edges of absorption by as much, either way."]}, "run_times": {"this_property": ["HSE06 single point with band energies (22 atoms, 18 k-points, bands at 6 k-points): 21 s on 16 vCPUs (AMD EPYC).", "r²SCAN single point with independent-particle optics (22 atoms, 64 k-points, 32-point k-mesh for the optics, 147 bands, k·p interpolation between the k-points): 75 s on 4 vCPUs (AMD EPYC).", "r²SCAN single point with independent-particle optics (22 atoms, 64 k-points, 1 k-point for the optics, 35 empty bands): 26 s on 4 vCPUs (AMD EPYC).", "Together these used 12 vCPU-minutes."]}}